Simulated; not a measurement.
{"formula": "Li9Al4", "space_group": "C2/m", "property": "relaxed structure and formation energy", "method": {"name": "r²SCAN", "program": "dft", "known_error": "On alloys and other crystals with few anions or none in our tests, it missed measured formation enthalpies by 0.05 eV per atom and volumes by 1.5% on average. Its competing phases and elements may have used one too. Put on one zero, their energies agreed within 0.13 meV per atom in nine of ten, but about one magnetic run in fifty ended in another state."}, "notes": ["A learned potential took the relaxation's first steps, and DFT finished it. No distortion of lower symmetry was looked for, except any that an order of spins or orbitals brings, so the crystal may be unstable against one.", "The hull is built from a list of measured and predicted phases of these elements, in the same method. Most of those were relaxed by a learned potential and then loosely by DFT, which in a few left the potential's cell as it was.", "The states at the Fermi level are averaged over about 0.1 eV.", "A label such as Li1 counts that element's sites, in the structure's order.", "The formation energy is relative to bcc Li and fcc Al.", "Our list of phases has no other structure of this formula, so none was compared."], "values": {"formation_energy_eV_per_atom": -0.158, "energy_above_hull_meV_per_atom": 0, "cohesive_energy_eV_per_atom": 2.35, "band_gap_eV": 0.0, "states_at_fermi_level_per_eV_per_atom": 0.21, "unenhanced_sommerfeld_coefficient_mJ_per_K2_per_mol_of_atoms": 0.51, "density_g_per_cm3": 1.3, "volume_Å3_per_atom": 16.73, "magnetic_order": "none", "dimensions_of_bonding": 3, "is_polar": false, "nearest_neighbours_Å": {"Al–Al": 2.68, "Li–Li": 2.68, "Li–Al": 2.71}, "neighbours": {"Li1": "6 Al (2 at 2.76 and 4 at 3.18 Å) and 6 Li (2 at 2.82 and 4 at 2.83 Å)", "Li2": "7 Li (4 at 2.68 to 2.82 and 3 at 3.16 to 3.17 Å) and 4 Al (2 at 2.71, 1 at 2.87 and 1 at 3.00 Å)", "Li3": "6 Li at 2.68 to 2.79 Å and 7 Al (2 at 2.80 to 2.84 and 5 at 3.19 to 3.32 Å)", "Li4": "8 Li (4 at 2.70 to 2.79 and 4 at 3.16 to 3.18 Å) and 5 Al at 2.77 to 3.11 Å", "Li5": "6 Li (1 at 2.70, 3 at 2.79 and 2 at 2.83 Å) and 5 Al at 2.77 to 3.19 Å", "Al1": "2 Al at 2.68 Å and 11 Li at 2.76 to 3.19 Å", "Al2": "2 Al at 2.68 Å and 12 Li at 2.71 to 3.29 Å"}, "lowest_mixture_of_other_formulas": [{"formula": "Li2Al", "space_group": "Cmcm", "share_of_atoms": 0.923, "formation_energy_eV_per_atom": -0.167, "structure_is_from": "the Materials Project"}, {"formula": "Li", "share_of_atoms": 0.077}], "energy_above_that_mixture_meV_per_atom": -3}, "measured": ["Measured at 298 K: a = 18.916 Å, b = 4.504 Å, c = 5.425 Å and β = 105.19° (Puhakainen et al., Journal of Solid State Chemistry, 2010; COD 1563404). The relaxed volume is 2.5% smaller. In the measured cell, the relaxed fractional coordinates put every atom within 0.01 Å of its measured place.", "Measured: volume 17.16 Å³/atom (298 K, diffraction).", "Measured: volume 17.14 Å³/atom (diffraction)."], "structure": {"cell": {"a": 18.767, "b": 4.47, "c": 5.378, "beta": 105.38}, "sites": [["Li", "2a", 0, 0, 0], ["Li", "4i", 0.0858, 0, 0.6411], ["Li", "4i", 0.2329, 0, 0.8414], ["Li", "4i", 0.3082, 0, 0.4754], ["Li", "4i", 0.4564, 0, 0.6737], ["Al", "4i", 0.1507, 0, 0.2141], ["Al", "4i", 0.3855, 0, 0.0642]], "relaxed_in": "r²SCAN", "before_relaxation": {"source": "a measured one from the Crystallography Open Database", "space_group": "C2/m", "cell": {"a": 18.916, "b": 4.504, "c": 5.425, "beta": 105.19}, "sites": [["Li", "2a", 0, 0, 0], ["Li", "4i", 0.0856, 0, 0.641], ["Li", "4i", 0.233, 0, 0.8431], ["Li", "4i", 0.3081, 0, 0.4765], ["Li", "4i", 0.4566, 0, 0.6745], ["Al", "4i", 0.1503, 0, 0.2138], ["Al", "4i", 0.3854, 0, 0.0643]]}}, "notes_on_the_results": {"notes": ["The relaxed crystal is itself among the listed phases, one from the Materials Project, and the Materials Project or the COD lists a sample in its space group.", "No moments survive from a start with parallel spins."]}, "run_times": {"relaxation_and_ground_state": ["r²SCAN single point, 2 runs (13 atoms): 7 s (160 k-points, light settings) and 12 s (48 k-points, spin-polarised) on 4 vCPUs (AMD EPYC).", "r²SCAN single point, 2 runs (13 atoms): 5 s (160 k-points, spin-polarised, light settings) and 8 s (405 k-points) on 16 vCPUs (AMD EPYC).", "r²SCAN relaxation, 2 runs (13 atoms, 5 steps): 9 s (196 k-points) and 11 s (405 k-points) on 16 vCPUs (AMD EPYC).", "r²SCAN single point with band energies (13 atoms, 243 k-points, bands at 264 k-points): 9 s on 16 vCPUs (AMD EPYC).", "Together these used 12 vCPU-minutes."]}}